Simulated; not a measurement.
{"series": "the step X–H → bare X + H in a nearby bond, in a cell of charge +1 (X is the site's own atom), at the dangling bonds in a stack of Si₂N₂O on Si(001)", "what_changes": "the site", "about": "These values are gathered from the members' own records, and the series may have further members that aren't given here. A pair of members is compared in the methods that have both. The methods disagree on it if two put it in opposite orders, each by more than any stated margin, and it's otherwise too close to tell if one is within that margin. Signs are counted likewise. A percentage is null where the mean size is within the margin. Agreement between methods doesn't show that they're right.", "quantities": [{"quantity": "the reverse barrier, in eV", "methods_and_checks": ["Plane-wave PAW DFT, with waves that fade out about a cutoff of 510 eV and end at 561, the one k-point (¼, ¼, ¼) and 0.01 eV of Gaussian smearing. A learned potential proposed each route, and r²SCAN and HSE06 each relaxed its ends and its elastic band, unless a member's note says otherwise. The other hybrids are single points on HSE06's path, and the other functionals on r²SCAN's. Each member has its own lowest route, so the partner atoms can differ, as well as what the series changes. A route has a start and an end. Each is this route's own local minimum, with the reactants or the products side by side, and their lowest form can lie well under it. Against 10 measured activation energies of H₂'s reaction with dangling bonds and of the H's loss, with zero-point terms, HSE06 was 0.35 eV off on average (16% of their size). That missed our marks, but beat predicting no change between like cases. The others' mean misses were: HISS 0.36 eV (17%), r²SCAN 0.39 eV (18%). At the Si and Ge of a channel, its barriers counted from H₂ in the gas were on average 0.33 eV too low (21%), and its energies to free an H atom 0.48 eV too high (18%). Some of the measured barriers count from H₂ dissolved in the oxide, which could move that first error by 0.1 eV (6%) either way. Those are all in Si, SiGe, SiC or SiO₂, and no other material's, passivant's or step's energy was checked."], "members": [{"member": "a dangling bond on N, backed by two Si, at H174, 0.9 Å into the amorphous Si₂N₂O from interface 1, Si(001) under Si₂N₂O", "note": "In HSE06 N173 doesn't end bare, but bonded to Si116 too. In HSE06 the program warned that an end may lie above its minimum, which would make the barrier from it too low. In HSE06 the path dips at least 0.10 eV under its start on that side of the top, so the barrier from that dip is higher.", "HSE06": 0.58, "HISS": 0.72, "r²SCAN": 0.54}, {"member": "a dangling bond on Si, backed by three Si (a centre of the Pb family), at H119, 0.8 Å into the Si from interface 1, Si(001) under Si₂N₂O", "HSE06": 0.87, "HISS": 0.98, "r²SCAN": 0.86}, {"member": "a dangling bond on Si, backed by three Si, at H120, 1.0 Å into the Si from interface 2, Si(001) under Si₂N₂O", "note": "In r²SCAN another route's end, with the products placed otherwise, lies 0.08 eV under this one's, so the barrier from there is that much higher.", "HSE06": 0.44, "HISS": 0.56, "r²SCAN": 0.39}], "agreement": {"margin": 0.05, "all methods": {"on_each_member's_sign": {"agree": 3, "disagree": 0}, "on_each_pair's_order": {"agree": 3, "disagree": 0}}, "HISS against HSE06": {"on_each_member's_sign": {"agree": 3, "disagree": 0}, "on_each_pair's_order": {"agree": 3, "disagree": 0}, "mean_difference": 0.123, "mean_absolute_difference_as_percent_of_the_mean_size": 19.6, "mean_absolute_difference_in_changes_between_members_as_percent_of_their_mean_size": 7.0}, "r²SCAN against HSE06": {"on_each_member's_sign": {"agree": 3, "disagree": 0}, "on_each_pair's_order": {"agree": 3, "disagree": 0}, "mean_difference": -0.0333, "mean_absolute_difference_as_percent_of_the_mean_size": 5.3, "mean_absolute_difference_in_changes_between_members_as_percent_of_their_mean_size": 9.3}}}, {"quantity": "the top's height over the separated reactants, with the site neutral, any molecule in the gas and any carrier at the band edge of Si, in eV", "methods_and_checks": ["Plane-wave PAW DFT, with waves that fade out about a cutoff of 510 eV and end at 561, the one k-point (¼, ¼, ¼) and 0.01 eV of Gaussian smearing. A learned potential proposed each route, and r²SCAN and HSE06 each relaxed its ends and its elastic band, unless a member's note says otherwise. The other hybrids are single points on HSE06's path, and the other functionals on r²SCAN's. Each member has its own lowest route, so the partner atoms can differ, as well as what the series changes. A route has a start and an end. Each is this route's own local minimum, with the reactants or the products side by side, and their lowest form can lie well under it. Against 10 measured activation energies of H₂'s reaction with dangling bonds and of the H's loss, with zero-point terms, HSE06 was 0.35 eV off on average (16% of their size). That missed our marks, but beat predicting no change between like cases. The others' mean misses were: HISS 0.36 eV (17%), r²SCAN 0.39 eV (18%). At the Si and Ge of a channel, its barriers counted from H₂ in the gas were on average 0.33 eV too low (21%), and its energies to free an H atom 0.48 eV too high (18%). Some of the measured barriers count from H₂ dissolved in the oxide, which could move that first error by 0.1 eV (6%) either way. Those are all in Si, SiGe, SiC or SiO₂, and no other material's, passivant's or step's energy was checked."], "members": [{"member": "a dangling bond on N, backed by two Si, at H174, 0.9 Å into the amorphous Si₂N₂O from interface 1, Si(001) under Si₂N₂O", "note": "In HSE06 N173 doesn't end bare, but bonded to Si116 too. In HSE06 the program warned that an end may lie above its minimum, which would make the barrier from it too low. In HSE06 the path dips at least 0.10 eV under its start on that side of the top, so the barrier from that dip is higher.", "HSE06": 2.55, "HISS": 2.64, "r²SCAN": 2.59}, {"member": "a dangling bond on Si, backed by three Si (a centre of the Pb family), at H119, 0.8 Å into the Si from interface 1, Si(001) under Si₂N₂O", "HSE06": 2.18, "HISS": 2.19, "r²SCAN": 2.33}, {"member": "a dangling bond on Si, backed by three Si, at H120, 1.0 Å into the Si from interface 2, Si(001) under Si₂N₂O", "note": "In r²SCAN another route's end, with the products placed otherwise, lies 0.08 eV under this one's, so the barrier from there is that much higher.", "HSE06": 2.07, "HISS": 2.09, "r²SCAN": 2.21}], "agreement": {"margin": 0.05, "all methods": {"on_each_member's_sign": {"agree": 3, "disagree": 0}, "on_each_pair's_order": {"agree": 3, "disagree": 0}}, "HISS against HSE06": {"on_each_member's_sign": {"agree": 3, "disagree": 0}, "on_each_pair's_order": {"agree": 3, "disagree": 0}, "mean_difference": 0.04, "mean_absolute_difference_as_percent_of_the_mean_size": 1.8, "mean_absolute_difference_in_changes_between_members_as_percent_of_their_mean_size": 16.7}, "r²SCAN against HSE06": {"on_each_member's_sign": {"agree": 3, "disagree": 0}, "on_each_pair's_order": {"agree": 3, "disagree": 0}, "mean_difference": 0.11, "mean_absolute_difference_as_percent_of_the_mean_size": 4.9, "mean_absolute_difference_in_changes_between_members_as_percent_of_their_mean_size": 22.9}}}]}